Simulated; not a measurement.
{"formula": "Cr2BrCl3", "space_group": "Pm", "property": "electric field gradients and quadrupole couplings", "method": {"name": "r²SCAN+U+rVV10 (U = 1 eV on Cr)", "program": "dft", "known_error": "In our tests on 74 crystals, none a known magnet or with a U, 83 quadrupole couplings lay typically 10% from the measured ones, but small ones can be far off, and in four salts with nearly degenerate d orbitals Fe's Mössbauer splittings were mostly 1.6 to 3 times too large."}, "notes": ["The gradients are for atoms at rest. Vzz is the tensor's principal value of largest size. A coupling is the size of eQVzz/h, for the isotope's tabulated quadrupole moment Q (Stone, IAEA, INDC(NDS)-0833, 2021). A site's number counts its element's sites in the structure's order.", "The gradients are those of the magnetic state, whose order, uneven filling of the orbitals or slight distortion can give a site a gradient or an asymmetry that the structure's symmetry forbids. Where it makes a site's atoms differ, the largest is given. An NQR line leaves out the hyperfine field of that order, which would split it.", "The remaining notes are on the crystal's structure and ground state.", "In our tests on five chlorides and bromides, the gap in r²SCAN with a U was up to 1.5 eV too narrow.", "r²SCAN+U+rVV10 can choose the wrong magnetic order, or give one to a crystal that really has none."], "caution": "The crystal's structure or ground state is in some doubt; see the notes after the results.", "structure": {"cell": {"a": 6.615, "b": 3.492, "c": 7.142, "beta": 120.11}, "sites": [["Cr", "1a", 0, 0, 0], ["Cr", "1b", 0.5008, 0.5, 0.5061], ["Br", "1a", 0.5168, 0, 0.2586], ["Cl", "1a", 0.4937, 0, 0.7333], ["Cl", "1b", 0.9997, 0.5, 0.7684], ["Cl", "1b", 0.9993, 0.5, 0.2312]], "relaxed_in": "r²SCAN+U+rVV10 (U = 1 eV on Cr)", "starting_structure": "a calculated one from the Open Quantum Materials Database"}, "values": {"sites": {"Cr1": {"Vzz_1e21_V_per_m2": -5.22, "asymmetry": 0.2, "isotope": "53Cr", "quadrupole_coupling_size_MHz": 18.9, "highest_NQR_line_MHz": 9.53}, "Cr2": {"Vzz_1e21_V_per_m2": -4.9, "asymmetry": 0.07, "isotope": "53Cr", "quadrupole_coupling_size_MHz": 17.8, "highest_NQR_line_MHz": 8.9}, "Br": {"Vzz_1e21_V_per_m2": -11.0, "asymmetry": 0.07, "isotope": "79Br", "quadrupole_coupling_size_MHz": 82.5, "highest_NQR_line_MHz": 41.3}, "Cl1": {"Vzz_1e21_V_per_m2": -5.32, "asymmetry": 0.56, "Vzz_axis": "at 84° to its shortest bond (to Cr)", "isotope": "35Cl", "quadrupole_coupling_size_MHz": 10.5, "highest_NQR_line_MHz": 5.53}, "Cl2": {"Vzz_1e21_V_per_m2": -5.35, "asymmetry": 0.62, "Vzz_axis": "at 86° to its shortest bond (to Cr)", "isotope": "35Cl", "quadrupole_coupling_size_MHz": 10.6, "highest_NQR_line_MHz": 5.62}, "Cl3": {"Vzz_1e21_V_per_m2": -5.56, "asymmetry": 0.58, "Vzz_axis": "at 84° to its shortest bond (to Cr)", "isotope": "35Cl", "quadrupole_coupling_size_MHz": 11.0, "highest_NQR_line_MHz": 5.79}}}, "ground_state": {"method": "r²SCAN+U+rVV10", "program": "dft", "energy_above_hull_meV_per_atom": 5, "magnetic_order": "antiferromagnetic"}, "notes_on_the_results": {"notes": ["By Löwdin's projections, Cl1's p orbital along the axis of Vzz holds 1.91 electrons, and the two across it 1.80 each on average; Cl2's p orbital along the axis of Vzz holds 1.91 electrons, and the two across it 1.80 each on average; Cl3's p orbital along the axis of Vzz holds 1.91 electrons, and the two across it 1.80 each on average. These counts move charge from anions to cations, so they compare only between sites with like neighbours, and to about 0.03 electron. In our tests an imbalance of under 0.2 electron followed the gradient poorly.", "The remaining notes are on the crystal's structure and ground state.", "In its magnetic order, a distortion strains the crystal by up to 0.5%, which is averaged out in the structure that is given.", "The electrons with a U may settle in several states, and this is the lowest that a search found in this cell."]}, "run_times": {"this_property": ["r²SCAN+U+rVV10 single point with electric field gradients (12 atoms, 144 k-points, spin-polarised): 82 s on 16 vCPUs (Intel Xeon).", "r²SCAN+U+rVV10 single point (12 atoms, 144 k-points, spin-polarised): 86 s on 16 vCPUs (Intel Xeon).", "Together these used 45 vCPU-minutes."]}}